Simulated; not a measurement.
{"formula": "Ca3GeO4Cl2", "space_group": "Pnma", "property": "orbital make-up of the electronic states", "method": {"name": "r²SCAN, with Löwdin's projections of the states", "program": "our DFT code", "known_error": "In our tests on 61 crystals, our DFT code and VASP agreed within 0.05 eV on a centre and 1 point on a share nine times in ten, but another choice of orbitals often changes a share by 10 to 60% of itself, and typically moves a centre by 0.1 eV, or by 0.3 for an early metal's d and 0.7 for a metal's p."}, "notes": ["Our DFT code projects the states on free atoms' orbitals, made orthogonal by Löwdin's method, and our own script averages over energy, so counts and shares are approximate.", "A shell's centre is the mean energy of the middle 80% of its filled states, over all its element's atoms, and its marks are the means around their 10% and 90% points. Its count includes its share of the bonds, so a formally empty shell has one too.", "What a shell has below the lowest energy that is counted, as in the 2s bands of N, O and F, is left out, so its count can be short.", "Energies are from the valence-band top, and states are counted down to −12 eV, or −17 for Ge 4s. A shell may have gaps between its marks, so its centre is a mean and needn't be a level. Weight in a distant band can pull a mark far out, and the centre too.", "The shares of the highest filled and the lowest empty state are means over any states that are degenerate with them. Those within 0.3 eV can differ, since a flatter band nearby can outweigh that state.", "The empty d shell of Ca is projected on for the shares, and not for the counts.", "The d shell of Ca is wide enough to take in part of the neighbours' states, so its weight in the filled states can be too high.", "The remaining notes are on the crystal's structure and ground state.", "The gap in r²SCAN is typically 20 to 30% too narrow, by our tests."], "caution": "Some of these results are doubtful; see the notes after them.", "structure": {"cell": {"a": 11.614, "b": 10.354, "c": 5.721}, "sites": [["Ca", "4c", 0.0395, 0.25, 0.1006], ["Ca", "8d", 0.165, 0.5807, 0.3831], ["Ge", "4c", 0.2781, 0.25, 0.3216], ["O", "4c", 0.3353, 0.25, 0.6046], ["O", "4c", 0.3973, 0.25, 0.1275], ["O", "8d", 0.1963, 0.1177, 0.222], ["Cl", "8d", 0.0713, 0.0676, 0.7474]], "relaxed_in": "r²SCAN", "starting_structure": "a measured one from the Crystallography Open Database"}, "values": {"filled_shells": {"Ge 4s": {"electrons_per_atom": 0.5, "centre_eV": -5.93, "lower_mark_eV": -6.0, "upper_mark_eV": -5.9}, "Ge 4p": {"electrons_per_atom": 1.0, "centre_eV": -3.21, "lower_mark_eV": -3.5, "upper_mark_eV": -2.5}, "O 2p": {"electrons_per_atom": 5.2, "centre_eV": -1.53, "lower_mark_eV": -3.9, "upper_mark_eV": -0.4}, "Cl 3p": {"electrons_per_atom": 5.8, "centre_eV": -1.5, "lower_mark_eV": -2.5, "upper_mark_eV": -0.4}}, "shares_within_0.3_eV_of_the_valence_band_top_percent": {"O 2p": 58, "Cl 3p": 38, "Ca 3d": 2, "the rest": 1}, "shares_within_0.3_eV_of_the_conduction_band_bottom_percent": {"Ge 4s": 10, "O 2p": 10, "Ge 4p": 3, "Ca 3d": 2, "Cl 3p": 1, "the rest": 74}, "shares_of_the_highest_filled_state_percent": {"Cl 3p": 49, "O 2p": 49, "Ca 3d": 1, "the rest": 1}, "shares_of_the_lowest_empty_state_percent": {"Ge 4s": 9, "O 2p": 8, "Ge 4p": 2, "Ca 3d": 1, "the rest": 79}}, "ground_state": {"method": "r²SCAN", "program": "our DFT code", "energy_above_hull_meV_per_atom": 4, "magnetic_order": "none"}, "notes_on_the_results": {"notes": ["The rest of the states lies in shells that aren't named, such as most elements' outer s, or in no orbital, as between the atoms. At the conduction-band bottom it is so large that the named shells are a poor description. Most metals' empty p shells aren't projected on, so their neighbours' counts and shares take in part of that weight."]}, "run_times": {"this_property": ["Our DFT code, r²SCAN single point with density of states, 2 runs (40 atoms, 45 k-points, 300-point k-mesh for the density of states): 98 s to 1.7 min each on 16 vCPUs (AMD EPYC).", "Of these, the runs added for the analysis of the shells (methods run: r²SCAN) used 26 vCPU-minutes.", "Of these, the runs added for the analysis of the band edges (methods run: r²SCAN) used 27 vCPU-minutes.", "A calculation may also rest on runs that weren't added for it."]}}